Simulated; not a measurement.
{"formula": "YTiZn2", "space_group": "P4/mmm", "property": "optical response and colour of a metal", "method": {"name": "r²SCAN", "program": "dft", "known_error": "In our tests on 21 metals, its reflectance near 633 nm missed the measured one by 4 percentage points in the median, but by 19 to 28 in copper, TiN and AuAl₂, and in an earlier test by 38 in VN."}, "notes": ["The spectrum is that of independent particles, without local fields or spin–orbit coupling. The free electrons' damping isn't calculated, but taken as 0.1 eV. The transitions between bands are smeared by 0.1 eV, and their lifetimes, which would smooth peaks and dips, are left out.", "A reflectance is a flat surface's at normal incidence, and the colour is that of its mirror reflection in daylight. They and ε are means over polarisations. The film is free-standing and has that mean ε, and the sunlight is AM1.5G. The sphere is far smaller than the wavelength, and a value for a range is a mean over photon energy. The dip is the lowest clear local minimum from 390 to 750 nm, and its place is only rough.", "These are the figures of the magnetic order that is given, and can change much with that order. The plasma energy and colour can be far off if the moments are false. Its magnetic order, with its orbitals, has less symmetry than the structure, and so adds to any difference between polarisations. Domains, or warmth, would average that part out.", "The lowest plasmon is taken as the first energy at which ε₁ rises through zero with an ε₂ under 2, or under 5 if that zero is sharp. The strongest peak of energy loss can lie far higher. Over 8 eV ε₁ often grazes zero, so the plasmon can be many eV wide, and another zero could have counted. Its energy hasn't been tested against measurement.", "The remaining notes are on the crystal's structure and ground state.", "r²SCAN can give a metal moments that are too large, or that the real one lacks, and can choose the wrong order."], "caution": "The crystal's structure or ground state is in some doubt; see the notes after the results.", "values": {"unscreened_plasma_energy_of_free_electrons_eV": 2.89, "polarisation_of_plasmon_and_onset": "across c", "lowest_plasmon_eV": 13.82, "interband_onset_eV": null, "reflectance_percent": {"450 nm": 43, "550 nm": 50, "633 nm": 52, "650 nm": 51}, "permittivity_at_633_nm": {"ε1": 1.6, "ε2": 19}, "dip_in_reflectance": {"wavelength_nm": 440, "reflectance_percent": 43}, "interband_ε2": {"0.5 eV": 27, "0.75 eV": 35, "1 eV": 35, "1.25 eV": 26, "1.5 eV": 22, "2 eV": 19, "3 eV": 14, "5 eV": 6.1}, "colour_CIELAB": {"L*": 76, "a*": 0, "b*": 6, "C*": 6}, "sunlight_absorbed_by_an_opaque_piece_percent": 47, "daylight_through_a_10_nm_film_percent": 28, "width_of_hyperbolic_range_eV": null, "absorption_of_a_small_sphere_in_water_um2_per_um3": {"400 to 700 nm": 16, "700 to 1350 nm": 5.5}, "mean_interband_ε2_from_800_to_2500_nm": 30}, "structure": {"cell": {"a": 3.37, "c": 6.618}, "sites": [["Y", "1a", 0, 0, 0], ["Ti", "1b", 0, 0, 0.5], ["Zn", "2h", 0.5, 0.5, 0.2917]], "relaxed_in": "r²SCAN", "starting_structure": "a calculated one from the Alexandria database"}, "ground_state": {"method": "r²SCAN", "program": "dft", "energy_above_hull_meV_per_atom": 78, "magnetic_order": "antiferromagnetic"}, "notes_on_the_results": {"notes": ["The free electrons' plasma energy is 2.89 eV (3.2 across c and 2.2 along c). The plasmon is given for light polarised across c, where the crystal conducts best. That polarisation's ε₁ first rises through zero at 0.71 eV, but with an ε₂ of 26 that is too damped to count as a plasmon. The lowest zero that is sharp, or has little loss, is the plasmon at 13.82 eV.", "Up to 8 eV, the mean ε₂ of the transitions between bands has local peaks of 35 at 0.9 eV, 16 at 3.2 eV and 8.5 at 6.9 eV. For light polarised across c, the ε₂ of the transitions between bands is already over 1 at 0.3 eV, the lowest energy that is looked at, so no onset is given. A clear window, in which it stays under 1 just above the plasmon, is looked for only where the plasmon lies under 5 eV.", "At 633 nm, depending on the polarisation, it reflects 51% across c and 53% along c, a contrast of 2 points.", "The absorption of a small sphere of it in water has no strong, clear peak between 0.5 and 5 eV, but rises to 74 μm² per μm³ by 5 eV. The sphere's plasmon needs ε₁ near −3.5 and a small ε₂.", "From 0.40 eV to 0.54 eV the crystal is hyperbolic: ε₁ is negative for one polarisation and positive for another, and in both larger in size than ε₂. The loss matters least at 0.48 eV, where ε is −24 + 40i across c and 41 + 23i along c. Its lower end is set by the positive ε₁, and just beyond it ε is 23 + 25i along c. Its upper end is set by the negative ε₁, and just beyond it ε is −26 + 27i across c.", "The order of its spins splits polarisations that the structure makes alike, so its contrast between polarisations and any hyperbolic range may owe something to that order, and aren't given as values.", "The remaining notes are on the crystal's structure and ground state.", "In its magnetic order, a distortion strains the crystal by up to 0.5%, which is averaged out in the structure that is given."]}, "run_times": {"this_property": ["r²SCAN single point with independent-particle optics (8 atoms, 576 k-points, 288-point k-mesh for the optics, 114 bands, k·p interpolation between the k-points, spin-polarised): 75 s on 16 vCPUs (Intel Xeon)."]}}